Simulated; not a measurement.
{"material": "amorphous Dy₀.₆Zr₀.₄O₁.₇ on GaN", "family": "amorphous insulators on GaN and silicon carbide", "design": {"channel": "GaN", "host": "Dy", "guest": "Zr", "share": 0.4, "nitrogen": 0}, "what": "one cell of amorphous Dy₀.₆Zr₀.₄O₁.₇", "formula": "Dy22Zr15O63", "method": "Quenched from the melt with the learned potential PET-MAD, which also gave the vibrations, and relaxed with its cell in r²SCAN (our DFT code). The gap with vibrations is from one snapshot, so its difference from the gap at rest is noisy. A gap is at Γ. It passes over one filled level for every 20 anions, and up to as many empty ones that are spread over fewer than ten atoms. The optical permittivity is from r²SCAN in VASP.", "check_against_measurements": {"summary": "Barriers for holes were compared with 18 photoemission values from three groups, mostly of simple oxides on GaN. A change of insulator within one group's values was 0.63 eV off, against 1.03 eV for predicting no change, but among the metal oxides alone it was hardly better than predicting no change. Barriers for electrons failed the same check (1.6 eV off, no better than no change), and oxynitrides, the interface's own dipole and the other properties are unchecked.", "properties": {"barrier for holes": {"bar": "missed, with an error in a change of 0.63 eV, where 0.5 was allowed and predicting no change gives 1.03", "least_change_taken_as_resolved": "0.65 eV"}}, "failed": {"barrier for electrons": "an error in a change of 1.63 eV, against a bar of 0.50 and 1.60 for predicting no change"}}, "known_limit": "Against 12 measured cases on GaN and SiC, ten of this method's conduction edges were within about 0.8 eV, as often high as low. MgO's was about 3 eV too low, and that of an oxide of Al and Ti 1.5 eV too high. So a change in the barrier for electrons between insulators was no better than predicting none. Where our DFT code holds a lanthanide's 4f shell in the core, it uses pslibrary's PAW files with an added f projector. That projector was set by agreement with VASP, so a repeat in VASP isn't wholly independent.", "caveats": ["The learned potential treated Dy as Y. DFT has Dy with its 4f shell in the core, so the edges leave out any 4f levels.", "By our own rule, a cell is partly crystallised if its cations' strongest Bragg peak is over half a perfect crystal's. Glassy ones have 0.15 to 0.4 of it, and some lie between.", "The hybrid's gaps of these glasses can miss those of real films by about 2 eV either way. Silica's is 9.9 eV against a measured 8.9 (Afanas'ev and Stesmans, 2000), and MgO's barriers on GaN are 2.3 eV for holes and 0.1 for electrons, against a measured 1.2 and 2.8 (Supardan and colleagues, 2019)."], "quench_ps": 13.8, "partly_crystallised": false, "density_g_cm3": 6.945, "optical_permittivity_zz": 4.071, "gap_ev": {"r2scan": 4.118, "hse06": 5.165, "dielectric_dependent_pbe0": 5.875, "dielectric_dependent_pbe0_with_vibrations": 5.687}, "cations": {"Dy": {"anions_around": 6.818, "median_bond_angstrom": 2.314}, "Zr": {"anions_around": 5.867, "median_bond_angstrom": 2.103}}, "largest_force_left_ev_angstrom": 0.039, "structure_from_learned_potential": {"lattice_angstrom": [[11.319, 0.0, 0.0], [0.0, 11.319, 0.0], [0.0, 0.0, 11.319]], "sites_fractional": [["Dy", 0.0949, 0.4467, 0.3191], ["Dy", 0.0855, 0.5455, 0.0313], ["Dy", 0.9199, 0.0554, 0.8351], ["Zr", 0.0568, 0.3135, 0.842], ["Zr", 0.3292, 0.5424, 0.8387], ["O", 0.7842, 0.9291, 0.8854], ["O", 0.2717, 0.9712, 0.5331], ["Dy", 0.8732, 0.6035, 0.819], ["O", 0.327, 0.1883, 0.6564], ["O", 0.4736, 0.297, 0.9709], ["O", 0.5803, 0.6173, 0.0956], ["O", 0.5764, 0.844, 0.7911], ["O", 0.4547, 0.3825, 0.47], ["Dy", 0.3503, 0.2028, 0.8578], ["O", 0.6, 0.5859, 0.5237], ["O", 0.9737, 0.4897, 0.4758], ["O", 0.5139, 0.9528, 0.5667], ["O", 0.1073, 0.1776, 0.5267], ["Zr", 0.5936, 0.742, 0.2249], ["O", 0.2871, 0.7942, 0.3219], ["Zr", 0.7332, 0.2691, 0.7876], ["O", 0.7197, 0.1728, 0.2061], ["Dy", 0.8946, 0.2775, 0.1518], ["O", 0.2297, 0.2929, 0.3553], ["Dy", 0.3931, 0.868, 0.7229], ["O", 0.4106, 0.7499, 0.561], ["Zr", 0.6242, 0.0064, 0.8627], ["Dy", 0.627, 0.7762, 0.58], ["O", 0.9052, 0.237, 0.7383], ["O", 0.5736, 0.8281, 0.3831], ["O", 0.0025, 0.9972, 0.6689], ["O", 0.6901, 0.0942, 0.7164], ["O", 0.9677, 0.7997, 0.1836], ["O", 0.4547, 0.6194, 0.2904], ["O", 0.0192, 0.9458, 0.9597], ["Zr", 0.3957, 0.892, 0.4322], ["Dy", 0.5251, 0.1387, 0.6152], ["O", 0.9542, 0.4736, 0.1681], ["O", 0.7116, 0.4277, 0.3067], ["O", 0.2264, 0.4972, 0.1872], ["Dy", 0.5813, 0.6812, 0.9001], ["O", 0.8052, 0.7457, 0.4931], ["O", 0.7247, 0.8722, 0.1878], ["O", 0.9613, 0.2674, 0.3535], ["O", 0.4569, 0.0504, 0.798], ["Dy", 0.1623, 0.8015, 0.916], ["Dy", 0.3257, 0.3406, 0.109], ["Zr", 0.6263, 0.4865, 0.6769], ["O", 0.187, 0.7081, 0.1056], ["O", 0.7035, 0.6524, 0.7221], ["Dy", 0.9375, 0.3096, 0.5512], ["O", 0.548, 0.0446, 0.0351], ["O", 0.3118, 0.4912, 0.6645], ["Dy", 0.4018, 0.5785, 0.4703], ["O", 0.9731, 0.4527, 0.9043], ["O", 0.508, 0.5382, 0.7998], ["O", 0.7557, 0.6609, 0.2765], ["O", 0.9948, 0.6994, 0.9509], ["O", 0.7588, 0.3946, 0.5691], ["Zr", 0.1085, 0.1682, 0.342], ["Zr", 0.5798, 0.3241, 0.3583], ["Zr", 0.3522, 0.6413, 0.1459], ["O", 0.3119, 0.1431, 0.0509], ["O", 0.098, 0.245, 0.1703], ["O", 0.7136, 0.1642, 0.9281], ["O", 0.7374, 0.3565, 0.0573], ["Dy", 0.1243, 0.0888, 0.0486], ["Zr", 0.1736, 0.0595, 0.6584], ["Dy", 0.7866, 0.5459, 0.4435], ["Zr", 0.8541, 0.8153, 0.3218], ["O", 0.1515, 0.1474, 0.8247], ["O", 0.0877, 0.376, 0.6697], ["O", 0.2143, 0.5207, 0.4573], ["O", 0.0325, 0.8115, 0.3966], ["O", 0.454, 0.8087, 0.1203], ["O", 0.5759, 0.3071, 0.7108], ["O", 0.1147, 0.0157, 0.2474], ["O", 0.7667, 0.6646, 0.972], ["O", 0.2195, 0.3678, 0.9185], ["Dy", 0.868, 0.826, 0.023], ["Dy", 0.9588, 0.8394, 0.5701], ["Dy", 0.7554, 0.5312, 0.1242], ["Zr", 0.3993, 0.9864, 0.1189], ["O", 0.2375, 0.9218, 0.0746], ["O", 0.4932, 0.2936, 0.2079], ["O", 0.3687, 0.5242, 0.018], ["O", 0.7501, 0.4433, 0.805], ["O", 0.823, 0.9676, 0.3988], ["O", 0.3679, 0.7241, 0.8659], ["Dy", 0.1194, 0.5611, 0.6252], ["Dy", 0.2705, 0.3324, 0.5445], ["O", 0.9843, 0.6891, 0.6761], ["Dy", 0.6607, 0.0281, 0.3183], ["O", 0.4409, 0.0085, 0.2888], ["Zr", 0.1363, 0.8375, 0.239], ["Zr", 0.6101, 0.2332, 0.0682], ["O", 0.971, 0.2016, 0.9725], ["O", 0.6092, 0.1725, 0.4409], ["O", 0.2159, 0.9171, 0.7674], ["O", 0.167, 0.6078, 0.8291]]}, "structure_after_r2scan": {"lattice_angstrom": [[11.119, 0.073, 0.211], [0.073, 11.571, -0.172], [0.211, -0.172, 11.067]], "sites_fractional": [["Dy", 0.0959, 0.4429, 0.3255], ["Dy", 0.0981, 0.5427, 0.0328], ["Dy", 0.9097, 0.0589, 0.8429], ["Zr", 0.0426, 0.3157, 0.8612], ["Zr", 0.3366, 0.5595, 0.8263], ["O", 0.7831, 0.9171, 0.8699], ["O", 0.2769, 0.9659, 0.5468], ["Dy", 0.8859, 0.6028, 0.8128], ["O", 0.3327, 0.1944, 0.6636], ["O", 0.4651, 0.2856, 0.9815], ["O", 0.5711, 0.6088, 0.0831], ["O", 0.5754, 0.8459, 0.78], ["O", 0.4682, 0.3829, 0.4737], ["Dy", 0.3378, 0.2009, 0.8678], ["O", 0.61, 0.5861, 0.5104], ["O", 0.9693, 0.4932, 0.4901], ["O", 0.5211, 0.9572, 0.5635], ["O", 0.1137, 0.1877, 0.5359], ["Zr", 0.5951, 0.7392, 0.2122], ["O", 0.2918, 0.807, 0.3141], ["Zr", 0.7303, 0.2787, 0.823], ["O", 0.7161, 0.1849, 0.2203], ["Dy", 0.8905, 0.2901, 0.1719], ["O", 0.2378, 0.2911, 0.3506], ["Dy", 0.3905, 0.8806, 0.7175], ["O", 0.4171, 0.7498, 0.5574], ["Zr", 0.6243, 0.0053, 0.8653], ["Dy", 0.6294, 0.7716, 0.5756], ["O", 0.8993, 0.2337, 0.7551], ["O", 0.5813, 0.8252, 0.377], ["O", 0.9992, 0.0013, 0.6658], ["O", 0.6926, 0.1049, 0.7312], ["O", 0.9698, 0.8145, 0.1776], ["O", 0.4567, 0.6299, 0.2894], ["O", 0.0107, 0.9483, 0.9632], ["Zr", 0.4016, 0.8885, 0.4322], ["Dy", 0.5329, 0.1412, 0.6254], ["O", 0.9571, 0.4786, 0.1843], ["O", 0.7282, 0.4189, 0.2643], ["O", 0.2328, 0.4994, 0.1949], ["Dy", 0.585, 0.6891, 0.887], ["O", 0.811, 0.7348, 0.4839], ["O", 0.7248, 0.8733, 0.1816], ["O", 0.9553, 0.273, 0.3707], ["O", 0.455, 0.052, 0.8056], ["Dy", 0.1568, 0.8026, 0.9176], ["Dy", 0.3172, 0.3262, 0.1336], ["Zr", 0.6408, 0.4819, 0.6595], ["O", 0.1927, 0.7068, 0.1037], ["O", 0.7106, 0.6465, 0.7169], ["Dy", 0.9212, 0.3233, 0.5716], ["O", 0.5452, 0.0444, 0.0448], ["O", 0.3165, 0.495, 0.6556], ["Dy", 0.4092, 0.5737, 0.47], ["O", 0.9482, 0.4545, 0.9333], ["O", 0.5199, 0.5376, 0.7926], ["O", 0.7591, 0.6593, 0.2505], ["O", 0.9945, 0.6971, 0.9567], ["O", 0.7338, 0.3851, 0.507], ["Zr", 0.1059, 0.173, 0.351], ["Zr", 0.609, 0.3178, 0.3658], ["Zr", 0.3566, 0.6336, 0.1404], ["O", 0.3056, 0.1343, 0.0635], ["O", 0.0935, 0.2498, 0.1822], ["O", 0.7243, 0.1425, 0.9454], ["O", 0.7152, 0.3528, 0.0068], ["Dy", 0.1145, 0.0889, 0.0545], ["Zr", 0.1677, 0.0633, 0.6641], ["Dy", 0.7939, 0.5429, 0.4095], ["Zr", 0.8506, 0.8139, 0.318], ["O", 0.14, 0.1501, 0.8329], ["O", 0.0763, 0.3844, 0.6872], ["O", 0.2186, 0.5156, 0.456], ["O", 0.0321, 0.8108, 0.394], ["O", 0.4614, 0.8085, 0.1036], ["O", 0.5909, 0.3142, 0.721], ["O", 0.1119, 0.0219, 0.2558], ["O", 0.7637, 0.6663, 0.9606], ["O", 0.1949, 0.3524, 0.9513], ["Dy", 0.8625, 0.827, 0.0186], ["Dy", 0.9552, 0.8404, 0.5712], ["Dy", 0.7587, 0.523, 0.0933], ["Zr", 0.3941, 0.9794, 0.1231], ["O", 0.2298, 0.9194, 0.073], ["O", 0.4953, 0.2965, 0.2211], ["O", 0.3516, 0.5231, 0.0015], ["O", 0.7953, 0.4332, 0.739], ["O", 0.8141, 0.9597, 0.4065], ["O", 0.3612, 0.7306, 0.8492], ["Dy", 0.1184, 0.557, 0.6261], ["Dy", 0.2821, 0.3311, 0.5438], ["O", 0.9989, 0.703, 0.6814], ["Dy", 0.6565, 0.0242, 0.3199], ["O", 0.4444, 0.006, 0.2927], ["Zr", 0.1371, 0.8439, 0.2359], ["Zr", 0.6019, 0.2254, 0.0767], ["O", 0.9598, 0.2043, 0.9911], ["O", 0.61, 0.1673, 0.446], ["O", 0.2118, 0.9296, 0.78], ["O", 0.1585, 0.5896, 0.8334]]}, "run_times": ["r²SCAN and HSE06 on the channel's crystal in our DFT code (4 atoms): 11 s on 16 vCPUs (Intel Xeon).", "melt, quench and vibrations of the glass with PET-MAD, 6 runs (100 atoms): 1,843 to 2,062 s each on 4 vCPUs (AMD EPYC).", "r²SCAN relaxation of the glass in our DFT code, 6 runs (100 atoms): 295 to 882 s each on 16 vCPUs (Intel Xeon).", "levels of the glass in our DFT code, once with HSE06 and twice with dielectric-dependent PBE0, 6 runs (100 atoms): 363 to 774 s each on 16 vCPUs (Intel Xeon).", "melt and quench of the insulator on the channel with PET-MAD, 10 runs (285 atoms): 1,331 to 2,233 s each on 16 vCPUs (AMD EPYC).", "r²SCAN relaxation of the stack in our DFT code, 10 runs (375 atoms): 444 to 1,521 s each on 16 vCPUs (Intel Xeon)."]}